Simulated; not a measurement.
{"series": "On surfaces of HfF₄, SiHCl(CH₃)₂ hands one H to a metal atom, and leaves with one of the surface's halogen atoms", "what_changes": "the face or the site", "about": "These values are gathered from the members' own records, and the series may have further members that aren't given here. A pair of members is compared in the methods that have both. The methods disagree on it if two put it in opposite orders, each by more than any stated margin, and it's otherwise too close to tell if one is within that margin. Signs are counted likewise. A percentage is null where the mean size is within the margin. Agreement between methods doesn't show that they're right.", "quantities": [{"quantity": "the barrier from the lowest earlier minimum on the surface to the saddle, in eV", "methods_and_checks": ["A model of a step in thermal atomic layer etching. Materials and reagents are varied systematically, so this pair needn't be a known or workable etch. A star marks what is bound to the surface. Each gas is the one written molecule, though some would condense or form dimers, as those of Al and Ga do strongly. Plane-wave PAW DFT on slabs in the DFT code, with no zero-point terms. A learned potential proposed the structures, r²SCAN+rVV10 converged them, and any other method is a single point on those. This sort missed our check against the temperatures at which chlorosilanes begin to exchange Cl for F on fluoride powders, which tests only an order. Over 14 cases, the path's highest point over the free reagent in r²SCAN+rVV10 put 16 of 22 like pairs (73%) in the measured order, where the mark was 75% and chance gives 50%. No other reagent or sort of surface was tested. Si(CH₃)₄, which doesn't react, lay above SiCl₄ on 5 of the 5 fluorides that have both values, where the mark was 5 of 6. No single step's measured barrier was found. RPBE has no dispersion term, so can put a state that dispersion binds, as it does a large adsorbed molecule, far too high. The methods' agreement is therefore also counted without it. A search with twice the effort and another seed led DFT to a highest saddle or a product over 0.1 eV lower in 8 of 28 repeated cases (by up to 1.19 eV), and to another sort of outcome in 3. On bare oxides alone, it found a lower one in 4 of 7. "], "members": [{"member": "HfF₄(100)", "note": "F* + SiHCl(CH₃)₂ → H* + SiFCl(CH₃)₂. Si goes to a terminal F of the same Hf atom. In r²SCAN+rVV10 this path's own products lie 0.8 eV above the saddle.", "r²SCAN+rVV10": 1.16, "HSE06-D3(BJ)": 1.1, "rev-vdW-DF2": 1.11, "RPBE": 0.92, "ωB97M-V": 1.23}, {"member": "amorphous HfF₄", "note": "F* + SiHCl(CH₃)₂ → H* + SiFCl(CH₃)₂. Si goes to a terminal F of the same Hf atom. In r²SCAN+rVV10 this path's own products lie 0.5 eV above the saddle. Its own record lists a doubt.", "r²SCAN+rVV10": 1.23, "HSE06-D3(BJ)": 1.21, "rev-vdW-DF2": 1.22, "RPBE": 1.16, "ωB97M-V": 1.29}], "agreement": {"margin": 0.03, "all methods but RPBE": {"on_each_member's_sign": {"agree": 2, "disagree": 0}, "on_each_pair's_order": {"agree": 1, "disagree": 0}}, "all methods": {"on_each_member's_sign": {"agree": 2, "disagree": 0}, "on_each_pair's_order": {"agree": 1, "disagree": 0}}, "HSE06-D3(BJ) against r²SCAN+rVV10": {"on_each_member's_sign": {"agree": 2, "disagree": 0}, "on_each_pair's_order": {"agree": 1, "disagree": 0}, "mean_difference": -0.04, "mean_absolute_difference_as_percent_of_the_mean_size": 3.3, "mean_absolute_difference_in_changes_between_members_as_percent_of_their_mean_size": 57.1}, "rev-vdW-DF2 against r²SCAN+rVV10": {"on_each_member's_sign": {"agree": 2, "disagree": 0}, "on_each_pair's_order": {"agree": 1, "disagree": 0}, "mean_difference": -0.03, "mean_absolute_difference_as_percent_of_the_mean_size": 2.5, "mean_absolute_difference_in_changes_between_members_as_percent_of_their_mean_size": 57.1}, "ωB97M-V against r²SCAN+rVV10": {"on_each_member's_sign": {"agree": 2, "disagree": 0}, "on_each_pair's_order": {"agree": 1, "disagree": 0}, "mean_difference": 0.065, "mean_absolute_difference_as_percent_of_the_mean_size": 5.4, "mean_absolute_difference_in_changes_between_members_as_percent_of_their_mean_size": 14.3}, "RPBE against r²SCAN+rVV10": {"on_each_member's_sign": {"agree": 2, "disagree": 0}, "on_each_pair's_order": {"agree": 1, "disagree": 0}, "mean_difference": -0.155, "mean_absolute_difference_as_percent_of_the_mean_size": 13.0, "mean_absolute_difference_in_changes_between_members_as_percent_of_their_mean_size": 242.9}}}, {"quantity": "the saddle's energy from the gas, in eV", "methods_and_checks": ["A model of a step in thermal atomic layer etching. Materials and reagents are varied systematically, so this pair needn't be a known or workable etch. A star marks what is bound to the surface. Each gas is the one written molecule, though some would condense or form dimers, as those of Al and Ga do strongly. Plane-wave PAW DFT on slabs in the DFT code, with no zero-point terms. A learned potential proposed the structures, r²SCAN+rVV10 converged them, and any other method is a single point on those. This sort missed our check against the temperatures at which chlorosilanes begin to exchange Cl for F on fluoride powders, which tests only an order. Over 14 cases, the path's highest point over the free reagent in r²SCAN+rVV10 put 16 of 22 like pairs (73%) in the measured order, where the mark was 75% and chance gives 50%. No other reagent or sort of surface was tested. Si(CH₃)₄, which doesn't react, lay above SiCl₄ on 5 of the 5 fluorides that have both values, where the mark was 5 of 6. No single step's measured barrier was found. RPBE has no dispersion term, so can put a state that dispersion binds, as it does a large adsorbed molecule, far too high. The methods' agreement is therefore also counted without it. A search with twice the effort and another seed led DFT to a highest saddle or a product over 0.1 eV lower in 8 of 28 repeated cases (by up to 1.19 eV), and to another sort of outcome in 3. On bare oxides alone, it found a lower one in 4 of 7. "], "members": [{"member": "HfF₄(100)", "note": "F* + SiHCl(CH₃)₂ → H* + SiFCl(CH₃)₂. Si goes to a terminal F of the same Hf atom. In r²SCAN+rVV10 this path's own products lie 0.8 eV above the saddle.", "r²SCAN+rVV10": 0.14, "HSE06-D3(BJ)": 0.15, "rev-vdW-DF2": 0.32, "RPBE": 1.16, "ωB97M-V": 0.18}, {"member": "amorphous HfF₄", "note": "F* + SiHCl(CH₃)₂ → H* + SiFCl(CH₃)₂. Si goes to a terminal F of the same Hf atom. In r²SCAN+rVV10 this path's own products lie 0.5 eV above the saddle. Its own record lists a doubt.", "r²SCAN+rVV10": 0.35, "HSE06-D3(BJ)": 0.37, "rev-vdW-DF2": 0.53, "RPBE": 1.33, "ωB97M-V": 0.41}], "agreement": {"margin": 0.03, "all methods but RPBE": {"on_each_member's_sign": {"agree": 2, "disagree": 0}, "on_each_pair's_order": {"agree": 1, "disagree": 0}}, "all methods": {"on_each_member's_sign": {"agree": 2, "disagree": 0}, "on_each_pair's_order": {"agree": 1, "disagree": 0}}, "HSE06-D3(BJ) against r²SCAN+rVV10": {"on_each_member's_sign": {"agree": 2, "disagree": 0}, "on_each_pair's_order": {"agree": 1, "disagree": 0}, "mean_difference": 0.015, "mean_absolute_difference_as_percent_of_the_mean_size": 6.1, "mean_absolute_difference_in_changes_between_members_as_percent_of_their_mean_size": 4.8}, "rev-vdW-DF2 against r²SCAN+rVV10": {"on_each_member's_sign": {"agree": 2, "disagree": 0}, "on_each_pair's_order": {"agree": 1, "disagree": 0}, "mean_difference": 0.18, "mean_absolute_difference_as_percent_of_the_mean_size": 73.5, "mean_absolute_difference_in_changes_between_members_as_percent_of_their_mean_size": 0.0}, "ωB97M-V against r²SCAN+rVV10": {"on_each_member's_sign": {"agree": 2, "disagree": 0}, "on_each_pair's_order": {"agree": 1, "disagree": 0}, "mean_difference": 0.05, "mean_absolute_difference_as_percent_of_the_mean_size": 20.4, "mean_absolute_difference_in_changes_between_members_as_percent_of_their_mean_size": 9.5}, "RPBE against r²SCAN+rVV10": {"on_each_member's_sign": {"agree": 2, "disagree": 0}, "on_each_pair's_order": {"agree": 1, "disagree": 0}, "mean_difference": 1.0, "mean_absolute_difference_as_percent_of_the_mean_size": 408.2, "mean_absolute_difference_in_changes_between_members_as_percent_of_their_mean_size": 19.0}}}, {"quantity": "the adsorption energy, in eV", "methods_and_checks": ["A model of a step in thermal atomic layer etching. Materials and reagents are varied systematically, so this pair needn't be a known or workable etch. A star marks what is bound to the surface. Each gas is the one written molecule, though some would condense or form dimers, as those of Al and Ga do strongly. Plane-wave PAW DFT on slabs in the DFT code, with no zero-point terms. A learned potential proposed the structures, r²SCAN+rVV10 converged them, and any other method is a single point on those. This sort missed our check against the temperatures at which chlorosilanes begin to exchange Cl for F on fluoride powders, which tests only an order. Over 14 cases, the path's highest point over the free reagent in r²SCAN+rVV10 put 16 of 22 like pairs (73%) in the measured order, where the mark was 75% and chance gives 50%. No other reagent or sort of surface was tested. Si(CH₃)₄, which doesn't react, lay above SiCl₄ on 5 of the 5 fluorides that have both values, where the mark was 5 of 6. No single step's measured barrier was found. RPBE has no dispersion term, so can put a state that dispersion binds, as it does a large adsorbed molecule, far too high. The methods' agreement is therefore also counted without it. A search with twice the effort and another seed led DFT to a highest saddle or a product over 0.1 eV lower in 8 of 28 repeated cases (by up to 1.19 eV), and to another sort of outcome in 3. On bare oxides alone, it found a lower one in 4 of 7. "], "members": [{"member": "HfF₄(100)", "note": "F* + SiHCl(CH₃)₂ → H* + SiFCl(CH₃)₂.", "r²SCAN+rVV10": -1.02, "HSE06-D3(BJ)": -0.95, "rev-vdW-DF2": -0.79, "RPBE": 0.24, "ωB97M-V": -1.06}, {"member": "amorphous HfF₄", "note": "F* + SiHCl(CH₃)₂ → H* + SiFCl(CH₃)₂. Its own record lists a doubt.", "r²SCAN+rVV10": -0.88, "HSE06-D3(BJ)": -0.84, "rev-vdW-DF2": -0.69, "RPBE": 0.17, "ωB97M-V": -0.88}], "agreement": {"margin": 0.03, "all methods but RPBE": {"on_each_member's_sign": {"agree": 2, "disagree": 0}, "on_each_pair's_order": {"agree": 1, "disagree": 0}}, "all methods": {"on_each_member's_sign": {"agree": 0, "disagree": 2}, "on_each_pair's_order": {"agree": 0, "disagree": 1}}, "HSE06-D3(BJ) against r²SCAN+rVV10": {"on_each_member's_sign": {"agree": 2, "disagree": 0}, "on_each_pair's_order": {"agree": 1, "disagree": 0}, "mean_difference": 0.055, "mean_absolute_difference_as_percent_of_the_mean_size": 5.8, "mean_absolute_difference_in_changes_between_members_as_percent_of_their_mean_size": 21.4}, "rev-vdW-DF2 against r²SCAN+rVV10": {"on_each_member's_sign": {"agree": 2, "disagree": 0}, "on_each_pair's_order": {"agree": 1, "disagree": 0}, "mean_difference": 0.21, "mean_absolute_difference_as_percent_of_the_mean_size": 22.1, "mean_absolute_difference_in_changes_between_members_as_percent_of_their_mean_size": 28.6}, "ωB97M-V against r²SCAN+rVV10": {"on_each_member's_sign": {"agree": 2, "disagree": 0}, "on_each_pair's_order": {"agree": 1, "disagree": 0}, "mean_difference": -0.02, "mean_absolute_difference_as_percent_of_the_mean_size": 2.1, "mean_absolute_difference_in_changes_between_members_as_percent_of_their_mean_size": 28.6}, "RPBE against r²SCAN+rVV10": {"on_each_member's_sign": {"agree": 0, "disagree": 2}, "on_each_pair's_order": {"agree": 0, "disagree": 1}, "mean_difference": 1.16, "mean_absolute_difference_as_percent_of_the_mean_size": 121.6, "mean_absolute_difference_in_changes_between_members_as_percent_of_their_mean_size": 150.0}}}, {"quantity": "the reaction energy, in eV", "methods_and_checks": ["A model of a step in thermal atomic layer etching. Materials and reagents are varied systematically, so this pair needn't be a known or workable etch. A star marks what is bound to the surface. Each gas is the one written molecule, though some would condense or form dimers, as those of Al and Ga do strongly. Plane-wave PAW DFT on slabs in the DFT code, with no zero-point terms. A learned potential proposed the structures, r²SCAN+rVV10 converged them, and any other method is a single point on those. This sort missed our check against the temperatures at which chlorosilanes begin to exchange Cl for F on fluoride powders, which tests only an order. Over 14 cases, the path's highest point over the free reagent in r²SCAN+rVV10 put 16 of 22 like pairs (73%) in the measured order, where the mark was 75% and chance gives 50%. No other reagent or sort of surface was tested. Si(CH₃)₄, which doesn't react, lay above SiCl₄ on 5 of the 5 fluorides that have both values, where the mark was 5 of 6. No single step's measured barrier was found. RPBE has no dispersion term, so can put a state that dispersion binds, as it does a large adsorbed molecule, far too high. The methods' agreement is therefore also counted without it. A search with twice the effort and another seed led DFT to a highest saddle or a product over 0.1 eV lower in 8 of 28 repeated cases (by up to 1.19 eV), and to another sort of outcome in 3. On bare oxides alone, it found a lower one in 4 of 7. "], "members": [{"member": "HfF₄(100)", "note": "F* + SiHCl(CH₃)₂ → H* + SiFCl(CH₃)₂. The surface after is in the lowest form that was found with the ligand on that atom, and not the path's own.", "r²SCAN+rVV10": 0.82, "rev-vdW-DF2": 0.81, "RPBE": 0.8, "HSE06-D3(BJ)": 0.77, "ωB97M-V": 0.75}, {"member": "amorphous HfF₄", "note": "F* + SiHCl(CH₃)₂ → H* + SiFCl(CH₃)₂. The surface after is in the lowest form that was found with the ligand on that atom, and not the path's own. In that form, 1 H lies under the surface, and no way there was calculated. So that state's energy isn't that of binding on top. Its own record lists a doubt.", "r²SCAN+rVV10": 0.52, "rev-vdW-DF2": 0.44, "RPBE": 0.31, "HSE06-D3(BJ)": 0.42, "ωB97M-V": 0.52}], "agreement": {"margin": 0.03, "all methods but RPBE": {"on_each_member's_sign": {"agree": 2, "disagree": 0}, "on_each_pair's_order": {"agree": 1, "disagree": 0}}, "all methods": {"on_each_member's_sign": {"agree": 2, "disagree": 0}, "on_each_pair's_order": {"agree": 1, "disagree": 0}}, "rev-vdW-DF2 against r²SCAN+rVV10": {"on_each_member's_sign": {"agree": 2, "disagree": 0}, "on_each_pair's_order": {"agree": 1, "disagree": 0}, "mean_difference": -0.045, "mean_absolute_difference_as_percent_of_the_mean_size": 6.7, "mean_absolute_difference_in_changes_between_members_as_percent_of_their_mean_size": 23.3}, "HSE06-D3(BJ) against r²SCAN+rVV10": {"on_each_member's_sign": {"agree": 2, "disagree": 0}, "on_each_pair's_order": {"agree": 1, "disagree": 0}, "mean_difference": -0.075, "mean_absolute_difference_as_percent_of_the_mean_size": 11.2, "mean_absolute_difference_in_changes_between_members_as_percent_of_their_mean_size": 16.7}, "ωB97M-V against r²SCAN+rVV10": {"on_each_member's_sign": {"agree": 2, "disagree": 0}, "on_each_pair's_order": {"agree": 1, "disagree": 0}, "mean_difference": -0.035, "mean_absolute_difference_as_percent_of_the_mean_size": 5.2, "mean_absolute_difference_in_changes_between_members_as_percent_of_their_mean_size": 23.3}, "RPBE against r²SCAN+rVV10": {"on_each_member's_sign": {"agree": 2, "disagree": 0}, "on_each_pair's_order": {"agree": 1, "disagree": 0}, "mean_difference": -0.115, "mean_absolute_difference_as_percent_of_the_mean_size": 17.2, "mean_absolute_difference_in_changes_between_members_as_percent_of_their_mean_size": 63.3}}}]}